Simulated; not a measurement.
{"formula": "La5Y2In4", "space_group": "P2/m", "property": "magnetic ground state among collinear orders", "method": {"name": "r²SCAN", "program": "dft", "known_error": "On metals with no moment on V to Ni or in an f shell in our tests, it told rightly whether a magnet has a net moment or is an antiferromagnet in 4 of 7, gave moments to 7 of 18 that have no magnetic order, and made weak magnets' moments several times too large. Its competing phases and elements may have used any of our builds. Put on one zero, their energies agreed within 0.13 meV per atom in nine of ten, but about one magnetic run in fifty ended in another state."}, "notes": ["The moments are spins alone, and a site's is that within a sphere whose radius is about 0.4 of its atom's shortest bond.", "A label such as La1 counts that element's sites, in the structure's order."], "caution": "Some of these results are doubtful; see the notes after them.", "structure": {"cell": {"a": 9.021, "b": 3.437, "c": 10.989, "beta": 95.47}, "sites": [["La", "1a", 0, 0, 0], ["La", "2m", 0.0382, 0, 0.338], ["La", "2m", 0.3435, 0, 0.8621], ["Y", "2m", 0.4245, 0, 0.3616], ["In", "2n", 0.263, 0.5, 0.5737], ["In", "2n", 0.3005, 0.5, 0.1302]], "relaxed_in": "r²SCAN", "starting_structure": "a calculated one from the Alexandria database"}, "values": {"magnetic_order": "antiferromagnetic", "kind_of_order_is_decided_in_this_method": false, "net_moment_μB_per_formula_unit": 0.0, "site_moments_μB": {"La1": [0.28, -0.28], "La2": [0.31, -0.31], "La3": [0.25, -0.25]}, "list_of_orders": [{"order": "spins opposed in none of the La1–La3 pairs at 3.57 Å, none of the La2–La2 pairs at 3.70 Å, all of the La1–La2 pairs at 3.71 Å and none of the La3–La3 pairs at 3.95 Å (0.1 μB on Y)", "energy_meV_per_magnetic_atom": -1.4}, {"order": "spins opposed in all of the La1–La3 pairs at 3.57 Å, none of the La2–La2 pairs at 3.70 Å, all of the La1–La2 pairs at 3.71 Å and none of the La3–La3 pairs at 3.95 Å (0.2 μB on only 9/10 of the La)", "energy_meV_per_magnetic_atom": -0.9}, {"order": "spins opposed in all of the La1–La3 pairs at 3.57 Å, none of the La2–La2 pairs at 3.70 Å, none of the La1–La2 pairs at 3.71 Å and none of the La3–La3 pairs at 3.95 Å", "energy_meV_per_magnetic_atom": -0.8}, {"order": "spins opposed in all of the La1–La3 pairs at 3.57 Å, none of the La2–La2 pairs at 3.70 Å, all of the La1–La2 pairs at 3.71 Å and none of the La3–La3 pairs at 3.95 Å", "energy_meV_per_magnetic_atom": 0}, {"order": "the ground state's order (spins opposed in none of the La1–La3 pairs at 3.57 Å, none of the La2–La2 pairs at 3.70 Å, none of the La1–La2 pairs at 3.71 Å and all of the La3–La3 pairs at 3.95 Å)", "energy_meV_per_magnetic_atom": 0.1}]}, "ground_state": {"method": "r²SCAN", "program": "dft", "energy_above_hull_meV_per_atom": 94}, "notes_on_the_results": {"notes": ["By their coarse meshes of k-points, the list's energies can be several meV off.", "The magnetic order is undecided, since the lowest states are too close to rank with confidence. One of them has a net moment of 0.6 μB per formula unit, and the values are for another. Spins are parallel out to 3.90 Å, and opposed in all of the La3–La3 pairs at 3.94 Å and in none of the La1–La3 pairs at 4.96 Å. The spins form (100) layers 2.8 to 3.1 Å apart, three up and three down. DFT often gives a metal weak moments that the real one lacks, so this one's may not be real.", "This is the lowest state found from 38 collinear starts. The list's distances and energies, per La, are from rougher runs with fewer k-points, on the structure relaxed from parallel spins. With the two compared states relaxed and with the full k-points, this state lies 3.8 meV per La below parallel spins. The order that is lowest in the list ends 0.4 meV per La above this one. The list leaves out further states, from −0.8 up."]}}